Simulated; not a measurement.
{"title": "Sc dissolved in Ti₂N", "series": ["Guests in Ti₂N, on the Ti site", "Sc in conducting nitrides, on a metal's site"], "method": "Plane-wave PAW DFT in our DFT code, in a neutral periodic cell of the ideal crystal, of fixed size, at 0 K, with no zero-point energy or spin–orbit coupling. The learned potential PET-MAD-S 1.6 proposed starting structures, and gives none of the values. r²SCAN relaxed them with quicker settings: a 2×2×2 k-mesh, a smearing of 0.2 eV, coarser grids, larger cores for a host's late metals, and plane waves that fade out around 390 eV. r²SCAN's energies are single points at those structures, on a 6×6×6 mesh (interpolated from a coarser one) with that cutoff at 510 eV and a search for lower electronic and magnetic states, and are extrapolated from a smearing of 0.1 eV to none. PBEsol, RPBE and optB86b-vdW gave single points on the coarse mesh, with spin only where r²SCAN has moments and with those structures stretched to each one's own lattice, and take r²SCAN's correction for the mesh.", "definitions": "A solution energy is that of putting one guest atom in the crystal, and is positive where that costs energy. The guest comes from hexagonal close-packed Sc. A removed host atom goes to a reservoir at either of two limits. Each is where the host meets that pure element (hexagonal close-packed Ti; N₂ gas) or, if that comes first, where the other element's vacancies cost nothing. Each method has its own limits, which are named as in r²SCAN. These are outer bounds, which ignore antisites, the host's other compounds and any that the guest would form. A relaxation volume is by how much the defect would swell the crystal at a fixed shape (which the bulk modulus also assumes), from the cell's pressure. The strain energy is roughly what that swelling would take off the solution energy, and hasn't been taken off. A route's highest saddle includes the making of any vacancy, and so is its activation energy in equilibrium, along its easiest direction. Routes and sites that aren't listed aren't compared, and may be lower.", "known_errors": "These solution energies haven't been checked against measurements. In compounds, activation energies were on average 51% off the measured ones, and 9 of 10 were too high. That misses our mark for the values. In tests, a final mesh 1.6 times as dense moved 9 solution energies by 0.03 eV on average (0.9% of their size, and 0.06 eV at most). Cells of twice the size moved 15 solution energies by 0.05 eV on average (1.4% of their size, and 0.19 eV at most). VASP in our DFT code's place moved 9 solution energies by 0.01 eV on average (0.3% of their size, and 0.03 eV at most).", "host": {"name": "Ti₂N", "structure": "anti-rutile", "space_group": "P4_2/mnm (136)", "r²SCAN lattice constants, Å": [4.935, 4.935, 3.023], "r²SCAN bulk modulus, GPa": 217, "supercell": "96 sites, at least 11.57 Å from their images", "formation energy, eV per atom": {"r²SCAN": -1.47, "PBEsol": -1.47, "RPBE": -1.18, "optB86b-vdW": -1.45}, "r²SCAN chemical potentials, in eV from the pure elements'": {"Ti-rich": {"Ti": 0.0, "N": -4.4}, "N-rich": {"Ti": -2.2, "N": 0.0}}}, "sites": {"on the Ti site": {"solution energy, eV": {"against pure Ti": {"r²SCAN": 0.45, "PBEsol": 0.5, "RPBE": 0.45, "optB86b-vdW": 0.43}, "Ti-rich": {"r²SCAN": 0.45, "PBEsol": 0.5, "RPBE": 0.45, "optB86b-vdW": 0.43}, "N-rich": {"r²SCAN": -1.75, "PBEsol": -1.71, "RPBE": -1.32, "optB86b-vdW": -1.75}}, "agreement": "r²SCAN, PBEsol, RPBE and optB86b-vdW put its value against pure Ti from 0.43 to 0.50 eV, a spread of 16% of r²SCAN's value.", "in r²SCAN": {"guest's nearest atoms' distances, Å": {"N": [2.13, 2.14, 2.14]}, "guest's moment, μB": 0.0, "relaxation volume, Å³": 4.2, "those distances in the perfect crystal, Å": {"N": [2.07, 2.07, 2.07]}, "guest's distance from the site, Å": 0.03, "largest move of a host atom, Å": 0.08, "strain energy of the fixed cell, eV": 0.01, "atoms around the guest (x y z from it, Å)": "N -1.50 -1.50 0.00; N 1.05 1.05 1.55; N 1.05 1.05 -1.55; Ti 2.04 2.04 0.00; Ti -0.48 -2.49 1.51; Ti -0.48 -2.49 -1.52; Ti -2.49 -0.48 1.51; Ti -2.49 -0.48 -1.52; Ti 2.51 -0.42 -1.52; Ti 2.51 -0.42 1.52; Ti -0.42 2.51 1.52; Ti -0.42 2.51 -1.52; Ti 0.02 0.02 3.04; Ti 0.02 0.02 -3.04"}}}, "compared": {"Ti-rich": {"each route's highest saddle over the guest on its lowest site, eV": {"by Ti vacancies": {"r²SCAN": 6.19, "PBEsol": 6.38, "RPBE": 5.62, "optB86b-vdW": 6.13}}}, "N-rich": {"each route's highest saddle over the guest on its lowest site, eV": {"by Ti vacancies": {"r²SCAN": 3.98, "PBEsol": 4.17, "RPBE": 3.85, "optB86b-vdW": 3.96}}}}, "run_times": ["r²SCAN relaxation of the perfect supercell, in our DFT code (96 atoms): 59 s on 16 vCPUs (AMD EPYC).", "r²SCAN single points at the full cutoff, on the fine mesh with a search for lower electronic states, and on the coarse mesh, in our DFT code (96 atoms): 1,086 s on 16 vCPUs (Intel Xeon).", "single points in PBEsol, RPBE, optB86b-vdW, in our DFT code (96 atoms): 85 s on 8 vCPUs (AMD EPYC).", "relaxations of a reference crystal or molecule in each functional, in our DFT code, 8 runs (2 to 6 atoms): 7 to 43 s each on 8 vCPUs (AMD EPYC).", "a search for single sites' forms with the learned potential PET-MAD-S 1.6, which only proposes structures (96 atoms): 68 s on 4 vCPUs (AMD EPYC).", "r²SCAN relaxations of one site, in our DFT code (96 atoms): 89 s on 8 vCPUs (AMD EPYC 9755).", "r²SCAN single points at the full cutoff, on the fine mesh with a search for lower electronic states, and on the coarse mesh, in our DFT code (96 atoms): 35 s on one H100.", "single points in PBEsol, RPBE, optB86b-vdW, in our DFT code (96 atoms): 16 s on one H100."]}